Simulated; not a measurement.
{"formula": "CrV2Se6", "space_group": "C2/m", "property": "orbital make-up of the electronic states", "method": {"name": "r²SCAN+rVV10, with Löwdin's projections of the states", "program": "our DFT code", "known_error": "In our tests on 61 crystals, our DFT code and VASP agreed within 0.05 eV on a centre and 1 point on a share nine times in ten, but another choice of orbitals often changes a share by 10 to 60% of itself, and typically moves a centre by 0.1 eV, or by 0.3 for an early metal's d and 0.7 for a metal's p."}, "notes": ["Our DFT code projects the states on free atoms' orbitals, made orthogonal by Löwdin's method, and our own script averages over energy, so counts and shares are approximate.", "A shell's centre is the mean energy of the middle 80% of its filled states, over all its element's atoms, and its marks are the means around their 10% and 90% points. Its count includes its share of the bonds, so a formally empty shell has one too.", "Energies are from the Fermi level, and states are counted down to −17 eV. A shell may have gaps between its marks, so its centre is a mean and needn't be a level. Weight in a distant band can pull a mark far out, and the centre too.", "Densities of states are of both spins, and are converged to about 5%, except beside narrow peaks and in dips. Those at the Fermi level are averaged over about 0.1 eV, so beside a steep edge they take in its tail.", "The rest of the states lies in shells that aren't named, such as most elements' outer s, or in no orbital, as between the atoms. Most metals' empty p shells aren't projected on, so their neighbours' counts and shares take in part of that weight.", "These states are calculated without spin–orbit coupling, which would split Se 4p.", "The remaining notes are on the crystal's structure and ground state.", "Without a U, r²SCAN+rVV10 can turn an insulating sulfide or selenide with moments into a metal, as r²SCAN did GaV₄S₈ in our tests, though most such metals had no gap in HSE06 either.", "r²SCAN+rVV10 can give a metal moments that are too large, or that the real one lacks, and can choose the wrong order."], "caution": "The crystal's structure or ground state is in some doubt; see the notes after the results.", "values": {"filled_shells": {"Cr 3d": {"electrons_per_atom": 4.9, "centre_eV": -2.09, "lower_mark_eV": -5.2, "upper_mark_eV": -0.5}, "V 3d": {"electrons_per_atom": 3.8, "centre_eV": -2.29, "lower_mark_eV": -5.6, "upper_mark_eV": -0.4}, "Se 4p": {"electrons_per_atom": 4.4, "centre_eV": -2.94, "lower_mark_eV": -4.9, "upper_mark_eV": -1.0}}, "states_at_the_fermi_level_per_eV_per_atom": 0.35, "mean_states_per_eV_per_atom_in_ranges_from_the_fermi_level": {"−1.5 to 0 eV": 0.66, "−0.3 to 0 eV": 0.49, "0 to 0.3 eV": 0.32, "0 to 1.5 eV": 0.52}, "shares_at_the_fermi_level_percent": {"V 3d": 52, "Se 4p": 35, "Cr 3d": 10, "the rest": 3}, "states_at_the_fermi_level_per_eV_per_atom_of_its_element": {"Cr 3d": 0.32, "V 3d": 0.82, "Se 4p": 0.18}}, "structure": {"cell": {"a": 15.933, "b": 3.394, "c": 7.423, "beta": 111}, "sites": [["Cr", "2a", 0, 0, 0], ["V", "4i", 0.33, 0, 0.6608], ["Se", "4i", 0.166, 0, 0.09], ["Se", "4i", 0.1655, 0, 0.5808], ["Se", "4i", 0.498, 0, 0.7548]], "relaxed_in": "r²SCAN+rVV10", "starting_structure": "a calculated one from the Alexandria database"}, "ground_state": {"method": "r²SCAN+rVV10", "program": "our DFT code", "energy_above_hull_meV_per_atom": 35, "magnetic_order": "antiferromagnetic", "kind_of_order_is_decided_in_this_method": false}, "notes_on_the_results": {"notes": ["Within 1.5 eV of the Fermi level the density of states, per eV and atom and averaged over about 0.1 eV, is highest (0.94) at +0.80 eV. It stays above half of that from +0.33 to +1.23 eV. Within 1.5 eV of the Fermi level it is lowest (0.28) at +0.15 eV.", "The remaining notes are on the crystal's structure and ground state.", "The magnetic order is undecided, since the lowest states are too close to rank with confidence.", "Against the structure on which the magnetic orders were first compared, the lowest one's relaxation strains the crystal by up to 2.9% and shifts atoms by up to 0.05 Å."]}, "run_times": {"this_property": ["Our DFT code, r²SCAN+rVV10 single point with density of states (18 atoms, 11×11×11 k-mesh, 20×20×20 k-mesh for the density of states, spin-polarised): 16 min on 32 vCPUs (AMD EPYC)."]}}